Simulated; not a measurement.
{"formula": "SrRu2Ga5", "space_group": "Immm", "property": "relaxed structure and formation energy", "method": {"name": "r²SCAN", "program": "dft", "known_error": "On alloys and other crystals with few anions or none in our tests, it missed measured formation enthalpies by 0.05 eV per atom and volumes by 1.5% on average. Its competing phases and elements may have used any of our builds. Put on one zero, their energies agreed within 0.13 meV per atom in nine of ten, but about one magnetic run in fifty ended in another state."}, "notes": ["A learned potential took the relaxation's first steps, and DFT finished it. No distortion of lower symmetry was looked for, except any that an order of spins or orbitals brings, so the crystal may be unstable against one.", "The hull is built from a list of measured and predicted phases of these elements, in the same method. Most of those were relaxed by a learned potential and then loosely by DFT, which in a few left the potential's cell as it was.", "In our tests the cohesive energies of 22 transition metals missed by 0.4 eV per atom on average, and a compound carries its elements' errors in proportion.", "The states at the Fermi level are averaged over about 0.1 eV.", "A label such as Ga1 counts that element's sites, in the structure's order.", "The formation energy is relative to fcc Sr (ferromagnetic in r²SCAN, unlike the real metal; the moments lower that metal by about 8 meV per Sr atom), hcp Ru and α-Ga.", "Our list of phases has no other structure of this formula, so none was compared."], "values": {"formation_energy_eV_per_atom": -0.362, "energy_above_hull_meV_per_atom": 114, "cohesive_energy_eV_per_atom": 3.94, "band_gap_eV": 0.0, "states_at_fermi_level_per_eV_per_atom": 0.49, "unenhanced_sommerfeld_coefficient_mJ_per_K2_per_mol_of_atoms": 1.16, "density_g_per_cm3": 7.13, "volume_Å3_per_atom": 18.6, "magnetic_order": "none", "dimensions_of_bonding": 3, "is_polar": false, "nearest_neighbours_Å": {"Ru–Ga": 2.4, "Sr–Ga": 3.35}, "neighbours": {"Sr": "14 Ga (8 at 3.35, 2 at 3.56 and 4 at 3.90 Å), 4 Ru at 3.47 Å and 2 Sr at 3.99 Å", "Ru": "7 Ga (1 at 2.40, 2 at 2.49 and 4 at 2.56 Å) and 2 Sr at 3.47 Å", "Ga1": "2 Ru at 2.40 Å (180° apart), 8 Ga at 2.92 Å and 2 Sr at 3.56 Å", "Ga2": "3 Ru (1 at 2.49 and 2 at 2.56 Å), 6 Ga at 2.80 to 3.21 Å and 2 Sr at 3.35 Å"}, "shortest_distances_of_other_pairs_Å": {"Ru–Ru": 3.99}, "lowest_mixture_of_other_formulas": [{"formula": "RuGa2", "space_group": "Fddd", "share_of_atoms": 0.5, "formation_energy_eV_per_atom": -0.439, "structure_is_from": "the Materials Project"}, {"formula": "SrGa2", "space_group": "P6/mmm", "share_of_atoms": 0.25, "formation_energy_eV_per_atom": -0.602, "structure_is_from": "the Materials Project"}, {"formula": "SrRu2Ga3", "space_group": "Cmcm", "share_of_atoms": 0.25, "formation_energy_eV_per_atom": -0.425, "structure_is_from": "OQMD"}], "energy_above_that_mixture_meV_per_atom": 114}, "structure": {"cell": {"a": 3.986, "b": 7.122, "c": 10.48}, "sites": [["Sr", "2a", 0, 0, 0], ["Ru", "4j", 0.5, 0, 0.2707], ["Ga", "2d", 0.5, 0, 0.5], ["Ga", "8l", 0, 0.1965, 0.347]], "relaxed_in": "r²SCAN", "before_relaxation": {"source": "a calculated one from the Alexandria database", "space_group": "Immm", "cell": {"a": 3.987, "b": 7.235, "c": 10.589}, "sites": [["Sr", "2a", 0, 0, 0], ["Ru", "4j", 0.5, 0, 0.2707], ["Ga", "2d", 0.5, 0, 0.5], ["Ga", "8l", 0, 0.1989, 0.3482]]}}, "notes_on_the_results": {"notes": ["No lower state came from starting with parallel or opposed spins."]}, "run_times": {"relaxation_and_ground_state": ["The learned potential PET-MAD, first guess at the structure, which DFT may not use (8 atoms): 14 s on 4 vCPUs (Intel Xeon).", "r²SCAN single point, 6 runs (8 atoms): from 11 s (288 k-points, light settings) to 37 s (640 k-points) on 4 vCPUs (Intel Xeon), summing to 2.4 min.", "r²SCAN single point, 4 runs (16 atoms, 144 k-points, spin-polarised, light settings): 6 to 21 s each on 16 vCPUs, summing to 47 s.", "r²SCAN relaxation (8 atoms, 288 k-points, 7 steps): 18 s on 16 vCPUs (Intel Xeon).", "r²SCAN single point with band energies (8 atoms, 288 k-points, bands at 268 k-points): 12 s on 16 vCPUs (Intel Xeon).", "Together these used 31 vCPU-minutes."]}}